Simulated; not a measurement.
{"step": "Zn(C2H5)(hfac)* → Zn(hfac)* + C2H5*", "abbreviations": {"hfac": "hexafluoroacetylacetonate, C5HO2F6"}, "face": "Ir(111)", "about": "Part of a network of reactions for the thermal atomic layer deposition of Ir on itself. The slab was cut from the crystal at rev-vdW-DF2's lattice (a = 3.859 Å), and is 11.1 Å thick, with its lowest 67% of atoms held. In rev-vdW-DF2's tests of this slab with Cl, CO and an adatom, a finer k-mesh than the energies' moved an energy of adsorption by up to 0.02 eV (1.0%), a wider cell (where the site was the same) by 0.05 eV (2.3%), and more held layers by 0.06 eV (2.9%), where the percentages are of those energies' mean size.", "method": "Plane-wave PAW DFT in our DFT code. rev-vdW-DF2 made the structures and vibrations, from starts that learned potentials proposed, and r²SCAN+rVV10, optB88-vdW and RPBE are single points on those structures. optB88-vdW is close kin to rev-vdW-DF2, so their agreement shows little, and RPBE has no dispersion, so it binds large fragments too weakly. A star marks what is adsorbed. Each fragment is alone in its cell on a clean face, where a film that grows is crowded and rough. Energies are electronic, with no zero-point energy unless they say so. The slab is Ir150, with its lowest 100 atoms held, in a cell of 1.61 nm² by 30 Å, with a dipole correction. Its k-mesh is 2×2 shifted for structures and 3×3 shifted for energies, which are extrapolated from a Gaussian smearing of 0.2 eV. Each energy had a search for lower electronic states. rev-vdW-DF2's also tested for a magnet, and the other methods have spin only where it found one. Wavenumbers are with the slab held still, so by the reduced mass the stretch of a bond to one of its atoms is too low, by up to about half where that atom is much the lighter. Reactants and products are each at their lowest found, and apart, from runs that aren't among those timed here. Free molecules and solids were relaxed in rev-vdW-DF2 too, in cells and meshes of their own, and each method has one cutoff for them and the slab. Atoms count as bonded within 1.22 times the sum of their covalent radii plus 0.1 Å, and hollows of different stacking aren't told apart.", "search": "The learned potential PET-MAD began 18 scans and 40 guesses with the bonds half made, and refined the lowest, which it also tried at 24 other places. Another learned potential climbed from 32 copies of the lowest tops. DFT tried 2 of the lowest paths, and a lower one may exist. Moves between sites and conformers are taken to be faster than the step. One calculator jumped between all these structures, which is the likely cause of any warning on its trajectory's energy.", "known_errors": ["Against 15 barriers of small molecules on Ru, Rh, Ir and NiAl, derived from measurements (three are those of functionals that match molecular beams, one of them RPBE), the mean absolute error was 0.41 eV (46% of the mean size) in rev-vdW-DF2, 0.50 (55%) in r²SCAN+rVV10, 0.35 (39%) in optB88-vdW and 0.16 (18%) in RPBE. On average rev-vdW-DF2 put the 7 from the gas 0.56 eV (77%) too low, the 5 splittings on the surface 0.29 eV (31%) too low and the 3 recombinations 0.28 eV (22%) too high. In rev-vdW-DF2, 29 differences between them of over 0.2 eV (0.87 on average) were 58% off, and 86% had the right sign. So rev-vdW-DF2 missed our pass mark (0.2 eV and 25%, with differences under 50% off and 85% right in sign). RPBE met it. Trends between faces are barely tested. No measured case had a halogen, a precursor or a large ligand, or was on Mo or a silicide.", "In all 26 whole reactions that were checked against tabulated enthalpies (of metal halides, carbonyls and RuO₄), all four methods put the way from the gaseous precursor to the film too far uphill, by a mean 1.6 to 1.9 eV a molecule (47% to 57% of the mean size). Their spread doesn't show this error, and how it's shared among the steps is unknown.", "A random 162 steps were searched again on PET-MAD alone, about three times as hard and from another seed. In rev-vdW-DF2 its top was over 0.1 eV lower (about 14% of a typical barrier) in 24, and that much higher in 11. Only 10 of the lower ones were converged saddles that lead to the products, and those were at most 0.5 eV lower.", "As a test of the program alone, VASP made r²SCAN+rVV10 single points on the same structures for 1099 steps of smaller fragments without spin. Its barriers differed from our DFT code's by a mean 0.004 eV (0.6% of their mean size), and by at most 0.03."], "outcome": "The top is a saddle that was converged on DFT's forces, with a negative curvature along its mode. DFT relaxations from its two sides gave the structures before and after it. Those could stop at 0.05 eV/Å, so either may be a shelf and no true minimum.", "top_above_the_reactants_eV": {"rev-vdW-DF2": 0.13, "r²SCAN+rVV10": 0.16, "optB88-vdW": 0.13, "RPBE": 0.12, "range": "0.04 eV, 30% of their mean size (0.03 eV without RPBE)"}, "top_above_the_free_molecule_eV": {"rev-vdW-DF2": -2.45, "r²SCAN+rVV10": -3.3, "optB88-vdW": -2.47, "RPBE": 0.22, "range": "3.52 eV, 167% of their mean size (0.85 eV without RPBE)", "signs": "differ, but only by RPBE's"}, "reaction_energy_eV": {"rev-vdW-DF2": -0.32, "r²SCAN+rVV10": -0.21, "optB88-vdW": -0.33, "RPBE": -0.38, "range": "0.17 eV, 55% of their mean size (0.12 eV without RPBE)", "signs": "agree"}, "rates": {"about": "By transition-state theory, at kT/h over the highest in free energy of the top and the two sides, with no tunnelling, diffusion or count of equivalent paths. Where two fragments meet, a constant is per site, and is to be multiplied by both coverages. The adsorbate's atoms vibrate harmonically on a rigid slab, with imaginary modes and those under 50 cm⁻¹ raised to that, which understates the entropy of what is loosely bound.", "°C": [200, 300, 400], "forward": {"rev-vdW-DF2_zero_point_change_to_the_top_eV": -0.02, "rev-vdW-DF2_prefactor_over_the_top_at_300_°C_per_s": "2.8e+12", "log10_rate_constant_per_s": {"rev-vdW-DF2": [11.2, 11.4, 11.6], "r²SCAN+rVV10": [10.9, 11.2, 11.4], "optB88-vdW": [11.3, 11.5, 11.6], "RPBE": [11.3, 11.5, 11.7], "range": [0.4, 0.3, 0.3], "range_without_RPBE": [0.4, 0.3, 0.2]}}, "backward": {"rev-vdW-DF2_zero_point_change_to_the_top_eV": -0.02, "rev-vdW-DF2_prefactor_over_the_top_at_300_°C_per_s": "1.3e+12", "log10_rate_constant_per_s": {"rev-vdW-DF2": [7.6, 8.4, 9.0], "r²SCAN+rVV10": [8.4, 9.1, 9.5], "optB88-vdW": [7.5, 8.3, 8.9], "RPBE": [7.1, 7.9, 8.6], "range": [1.3, 1.2, 0.9], "range_without_RPBE": [0.9, 0.8, 0.6]}}, "from_the_gas": {"about": "Of an ideal gas that is trapped at every collision, and then either leaves or takes this step, on 15 sites a nm².", "collisions_per_site_and_s_at_10_Pa": [4700.0, 4200.0, 3900.0], "log10_chance_per_collision": {"rev-vdW-DF2": [0.0, 0.0, 0.0], "r²SCAN+rVV10": [0.0, 0.0, 0.0], "optB88-vdW": [0.0, 0.0, 0.0], "RPBE": [-10.5, -10.1, -9.7], "range": [10.5, 10.1, 9.7], "range_without_RPBE": [0.0, 0.0, 0.0]}}}, "in_rev-vdW-DF2": {"apart": {"Zn(C2H5)(hfac)*": "Zn to 3 Ir; C to 1 Ir (×3); O to 1 Ir", "Zn(hfac)*": "Zn to 3 Ir; O to 1 Ir; C to 1 Ir (×2)", "C2H5*": "C to 1 Ir"}, "along_the_path": {"before": {"eV_against_the_top_on_the_structures_mesh": -0.13, "parting_Zn1–C2_Å": 2.34, "bonded": "Zn to 3 Ir; C to 1 Ir (×3); O to 1 Ir"}, "top": {"eV_against_the_top_on_the_structures_mesh": 0.0, "parting_Zn1–C2_Å": 2.86, "bonded": "Zn to 3 Ir; C to 1 Ir (×3); O to 1 Ir"}, "after": {"eV_against_the_top_on_the_structures_mesh": -0.04, "parting_Zn1–C2_Å": 3.02, "bonded": "Zn to 3 Ir; C to 2 Ir; H to 1 Ir; C to 1 Ir (×2); O to 1 Ir"}}, "at_the_top": {"bonds_to_the_slab_Å": {"Zn1–Ir(s)": [2.54, 2.61, 2.64], "C2–Ir(s)": [2.15], "C11–Ir(s)": [2.2], "C13–Ir(s)": [2.16], "O14–Ir(s)": [2.12]}, "own_bonds_Å": {"C2–C5": 1.53, "Zn1–O9": 1.97, "O9–C10": 1.26, "C10–C11": 1.44, "C11–C13": 1.52, "Zn1–O14": 2.11, "C13–O14": 1.41, "C13–C15": 1.54, "C15–F16": 1.35, "C15–F17": 1.35, "C15–F18": 1.37, "C10–C19": 1.55, "C19–F20": 1.34, "C19–F21": 1.35, "C19–F22": 1.35}, "bader_charge_e": -0.26, "bader_charges_e": {"Zn1": 0.92, "C2": -0.13, "C5": 0.01, "O9": -1.11, "C10": 0.84, "C11": -0.1, "C13": 0.45, "O14": -0.99, "C15": 1.74, "F16": -0.64, "F17": -0.64, "F18": -0.62, "C19": 1.77, "F20": -0.63, "F21": -0.61, "F22": -0.64}, "work_function_eV": {"clean": 5.75, "with_it": 5.46}, "d_band_centre_of_the_bonded_atoms_when_clean_eV": -2.13, "largest_move_of_a_slab_atom_Å": 0.33, "wavenumbers_cm-1": "40i 34 48 52 62 63 66 68 95 109 121 138 157 179 193 209 238 245 260 271 314 340 358 402 417 448 468 482 502 509 549 568 608 619 681 699 740 792 847 894 916 948 979 983 1021 1052 1084 1098 1113 1127 1169 1177 1196 1213 1340 1349 1365 1404 1441 1498 2578 2825 2929 2953 2983 2996", "structure_Å": "Zn1 0.00 0.00 2.09; C2 2.58 1.23 2.25; H3 3.69 1.33 2.08; H4 2.28 2.21 2.64; C5 2.41 0.13 3.30; H6 3.10 0.32 4.15; H7 1.40 0.12 3.76; H8 2.62 -0.87 2.91; O9 -0.91 -1.25 3.31; C10 -2.10 -1.56 3.00; C11 -3.05 -0.83 2.20; H12 -4.07 -1.19 2.37; C13 -3.02 0.69 2.07; O14 -1.72 1.22 2.06; C15 -3.78 1.36 3.22; F16 -3.80 2.71 3.13; F17 -5.06 0.93 3.30; F18 -3.19 1.06 4.41; C19 -2.56 -2.88 3.67; F20 -1.66 -3.86 3.49; F21 -2.69 -2.66 5.00; F22 -3.76 -3.32 3.21; Ir(s) 1.63 1.02 0.33; Ir(s) 0.24 -1.40 -0.01; Ir(s) -1.19 1.08 0.00; Ir(s) -2.56 -1.40 0.12; Ir(s) -3.87 1.02 0.12"}}, "notes": ["Whatever has over nine atoms other than H is in a wider cell than the rest. Each energy is taken against its own cell's clean slab.", "In RPBE the reactant lies above the free molecule at this structure, so that method's rates here mean little.", "No barrier was sought between the gas and its adsorbed state."], "run_times": ["a search for a fragment's poses with the learned potential PET-MAD (172 atoms): 1,521 s on 16 vCPUs (AMD EPYC).", "a search for a step's saddles with the learned potential PET-MAD (172 atoms): 2,868 s on 16 vCPUs (Intel Xeon).", "rev-vdW-DF2 search for a saddle and its ends in our DFT code, with the learned potential PET-MAD choosing the steps, 2 runs (172 atoms): 1,079 to 14,986 s each on 16 vCPUs (AMD EPYC, Intel Xeon).", "rev-vdW-DF2 relaxation of a slab in our DFT code (150 atoms): 177 s on 16 vCPUs (AMD EPYC).", "a run of our DFT code that needed more memory, 2 runs (150 to 172 atoms): 260 to 373 s each on 16 vCPUs (AMD EPYC).", "rev-vdW-DF2 single point on a slab in our DFT code, with a search for lower electronic states, 2 runs (150 to 172 atoms): 962 to 1,942 s each on 32 vCPUs (AMD EPYC, Intel Xeon).", "r²SCAN+rVV10 single point on a slab in our DFT code, with a search for lower electronic states, 2 runs (150 to 172 atoms): 475 to 2,031 s each on 16 vCPUs (AMD EPYC, Intel Xeon).", "optB88-vdW single point on a slab in our DFT code, with a search for lower electronic states, 2 runs (150 to 172 atoms): 189 to 436 s each on 16 vCPUs (AMD EPYC).", "RPBE single point on a slab in our DFT code, with a search for lower electronic states, 2 runs (150 to 172 atoms): 123 to 257 s each on 16 vCPUs (AMD EPYC).", "rev-vdW-DF2 single point on a slab in our DFT code, with a search for lower electronic states (150 atoms): 111 s on 16 vCPUs (AMD EPYC).", "searches for saddles and their ends with a learned potential, and not DFT (172 atoms): 25 s on one shared H100.", "rev-vdW-DF2 force constants of an adsorbate by finite differences in our DFT code, 4 runs (172 atoms): 2,082 to 5,855 s each on 16 vCPUs (AMD EPYC, Intel Xeon)."]}